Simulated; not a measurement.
{"material": "amorphous As₅Te₄₉Se₄₆", "nominal_atomic_percent": {"As": 5.0, "Se": 46.0, "Te": 49.0}, "how_its_cells_were_made": "A learned potential (a NEP) cooled 6 melts of about 99 atoms (starting temperature 1200 K) at 0.7 K/ps, under 0.3 GPa, and another, PET-MAD, annealed them. VASP, in r²SCAN+rVV10 without spin, then relaxed each glass's atoms and volume at 0 K. The melts were cooled under a load, which was chosen to bring six trial glasses near their measured densities. So fast a quench leaves more disorder than a real glass has, and the composition may really crystallise or unmix.", "cell": "Number 6 of 6. One cell's values scatter about the glass's.", "atoms_in_the_cell": {"As": 6, "Se": 46, "Te": 49}, "structure": {"method": "A learned potential's quench, last relaxed in r²SCAN+rVV10 by our DFT code.", "cubic_cell_side_angstrom": 14.982, "positions_angstrom": {"As": [[9.03, 6.44, 6.19], [9.66, 3.28, 11.32], [7.36, 12.43, 1.43], [2.44, 3.54, 11.71], [1.04, 11.8, 14.64], [6.34, 7.17, 13.02]], "Se": [[12.09, 5.51, 7.55], [2.29, 13.16, 12.96], [10.49, 7.42, 4.51], [8.99, 8.38, 7.65], [5.22, 12.3, 2.65], [5.18, 8.62, 9.31], [4.85, 5.4, 12.43], [3.75, 2.91, 7.62], [6.81, 5.15, 8.36], [7.36, 0.97, 3.06], [1.42, 9.63, 13.9], [14.88, 0.85, 14.55], [11.92, 11.35, 5.74], [6.25, 13.7, 13.06], [3.34, 6.33, 6.63], [3.84, 12.8, 0.84], [1.67, 3.94, 13.97], [13.88, 7.15, 13.18], [0.13, 2.68, 5.32], [0.99, 5.06, 10.55], [5.04, 8.1, 14.86], [10.06, 12.74, 14.85], [11.07, 2.6, 9.57], [2.88, 0.6, 9.85], [0.27, 7.57, 8.04], [11.18, 2.21, 6.24], [8.54, 1.21, 12.0], [1.36, 1.35, 11.59], [7.26, 10.96, 10.74], [8.37, 14.26, 8.96], [0.2, 2.66, 7.63], [3.33, 9.11, 2.48], [1.05, 1.0, 1.73], [6.95, 6.69, 2.91], [1.96, 13.52, 9.29], [12.67, 2.7, 2.58], [7.67, 2.92, 8.43], [8.63, 12.9, 3.48], [0.5, 11.85, 6.37], [6.34, 13.03, 5.92], [6.83, 7.08, 5.22], [4.8, 1.71, 12.99], [12.9, 11.1, 7.9], [7.51, 6.29, 10.41], [13.62, 12.02, 13.69], [9.87, 9.19, 13.02]], "Te": [[8.68, 12.73, 6.92], [9.24, 4.48, 2.61], [2.51, 1.92, 4.26], [1.81, 7.24, 1.71], [14.3, 13.03, 11.36], [12.26, 4.26, 5.22], [6.53, 3.4, 2.68], [11.01, 13.27, 2.34], [5.1, 0.83, 7.19], [6.27, 13.06, 9.87], [12.89, 14.33, 14.78], [13.79, 4.87, 11.94], [7.89, 5.76, 14.7], [14.89, 14.15, 5.56], [3.17, 14.57, 5.5], [13.07, 7.68, 6.68], [6.85, 14.92, 0.49], [9.77, 7.32, 9.83], [13.22, 8.57, 2.53], [4.2, 10.22, 13.73], [3.18, 11.86, 10.93], [10.97, 11.1, 9.6], [3.5, 0.52, 1.08], [5.2, 10.72, 5.8], [1.71, 10.59, 4.16], [12.95, 8.83, 11.44], [8.62, 2.34, 6.11], [10.34, 6.47, 13.59], [11.21, 3.57, 13.51], [13.97, 0.45, 8.34], [14.94, 7.12, 4.04], [7.07, 11.34, 13.42], [11.7, 13.57, 10.66], [6.53, 3.22, 11.94], [9.38, 9.71, 4.11], [5.04, 4.51, 6.01], [3.7, 10.3, 8.03], [0.14, 9.39, 9.85], [13.34, 1.93, 10.69], [3.11, 4.94, 2.56], [14.55, 11.11, 2.57], [11.92, 13.86, 5.38], [3.97, 3.49, 0.12], [10.13, 1.72, 2.63], [3.55, 6.67, 9.13], [12.09, 4.89, 1.4], [9.31, 1.5, 14.63], [10.56, 10.23, 0.26], [8.32, 8.87, 1.73]]}}, "density": {"method": "The volume that VASP's r²SCAN+rVV10 gave after the learned potential's quench.", "known_error": "It was about 4% under the measured density in 32 chalcogenide glasses and films.", "g_per_cm3": 5.1}, "thermal_conductivity": {"method": "Calculated by the harmonic theory of Allen and Feldman, in r²SCAN+rVV10 without spin, by our plane-wave PAW DFT code. That relaxed the cell's atoms again at its volume, to 0.003 eV/Å, and found its force constants by perturbation theory, at 300 eV and Γ. They were interpolated to 4×4×4 wavevectors. The long-ranged forces of the Born charges are left out in this cell, where the filled and empty levels at that k-point, which may be a defect's, lie within 0.5 eV, and the levels there are smeared by 0.05 eV. A mode's diffusivity sums its couplings to the others by the heat flux, and we gave that sum's delta function a Gaussian's standard deviation of 0.29 meV, which is four spacings of the lower half of the modes. The modes have Bose–Einstein statistics, and the structure is frozen at every temperature. Anharmonicity, the long free paths of sound waves, any electrons' heat and a film's interfaces are left out.", "known_error": "It usually reads low, and it failed its check on changes. For about 35 chalcogenide glasses and films at room temperature, it gave a median of about 0.75 of the measured value, and 0.6 to 1.15 for eight in ten. Most bulk selenides read about 0.7, as did Ge₂Sb₂Te₅, the best-measured film, while one laboratory's films and two Te-rich glasses mostly read high. It followed the changes among bulk Ge–Ga–Se glasses, but among like tellurides it did worse than assuming none. Other temperatures are unchecked, and many such glasses soften or crystallise below 600 K.", "at_300_k_w_per_m_k": 0.134, "along_x_y_and_z_at_300_k_w_per_m_k": [0.134, 0.131, 0.137], "by_temperature_w_per_m_k": {"100 K": 0.126, "150 K": 0.131, "200 K": 0.133, "250 K": 0.133, "300 K": 0.134, "400 K": 0.134, "500 K": 0.135, "600 K": 0.135}}, "run_times": ["r²SCAN+rVV10 relaxation, perturbation theory and Allen–Feldman sums in our DFT code (101 atoms): 3,052 s on 16 vCPUs (AMD EPYC)."]}